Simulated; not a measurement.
{"formula": "Sn", "space_group": "Pm-3n", "property": "Mössbauer parameters", "of": {"nucleus": "119Sn"}, "method": {"name": "r²SCAN", "program": "dft", "known_error": "In our tests its isomer shifts missed 27 measured ones by 0.12 mm/s on average, and its splittings were typically a quarter off, and too large for tin(II)."}, "notes": ["The parameters are for atoms at rest. Velocities are for the γ ray of 23.87 keV. The splitting has the sign of eQVzz, for the excited level's tabulated quadrupole moment Q of −132 mb (Stone, IAEA, INDC(NDS)-0833, 2021). A site's number counts its element's sites in the structure's order.", "The isomer shift is against CaSnO₃ or SnO₂, from the density at the nucleus by a straight line that is fitted to the measured shifts of 27 sites. How well it ranks similar crystals hasn't been tested.", "Spin–orbit coupling is left out, which can move the gradients at and beside Sn. In our tests it moved some heavy elements' by next to nothing, and Bi's in Bi₂Se₃ by over half."], "caution": "The crystal's structure or ground state is in some doubt; see the notes after the results.", "structure": {"cell": {"a": 12.233}, "sites": [["Sn", "6c", 0.25, 0, 0.5], ["Sn", "16i", 0.1835, 0.1835, 0.1835], ["Sn", "24k", 0, 0.3082, 0.1169]], "relaxed_in": "r²SCAN", "starting_structure": "a calculated one from the Alexandria database"}, "values": {"sites": {"Sn1": {"isomer_shift_mm_per_s": 2.02, "quadrupole_splitting_mm_per_s": -0.06, "Vzz_1e21_V_per_m2": 0.67, "asymmetry": 0, "Vzz_axis": "along ⟨100⟩"}, "Sn2": {"isomer_shift_mm_per_s": 1.98, "quadrupole_splitting_mm_per_s": 0.07, "Vzz_1e21_V_per_m2": -0.87, "asymmetry": 0, "Vzz_axis": "along ⟨111⟩ (towards a neighbouring Sn)"}, "Sn3": {"isomer_shift_mm_per_s": 1.99, "quadrupole_splitting_mm_per_s": 0.23, "Vzz_1e21_V_per_m2": -2.56, "asymmetry": 0.61, "Vzz_axis": "along ⟨100⟩"}}, "mean_isomer_shift_mm_per_s": 1.99}, "ground_state": {"method": "r²SCAN", "program": "dft", "energy_above_hull_meV_per_atom": 44, "magnetic_order": "none"}, "notes_on_the_results": {"notes": ["By Löwdin's projections, Sn1's valence shell holds 1.38 s and 2.57 p electrons, of which the p orbital along the axis of Vzz holds 0.87 electrons, and the two across it 0.85 each on average; Sn2's valence shell holds 1.37 s and 2.62 p electrons, of which the p orbital along the axis of Vzz holds 0.88 electrons, and the two across it 0.87 each on average; Sn3's valence shell holds 1.38 s and 2.60 p electrons, of which the p orbital along the axis of Vzz holds 0.88 electrons, and the two across it 0.86 each on average. These counts move charge from anions to cations, so they compare only between sites with like neighbours, and to about 0.03 electron. In our tests an imbalance of under 0.2 electron followed the gradient poorly. In a few test crystals an s electron was worth about +3.6 mm/s of shift, and a p electron −0.4.", "The remaining notes are on the crystal's structure and ground state.", "Another structure of this formula, a measured one (COD 9008568) in space group Fd-3m, lies 44 meV per atom below the crystal.", "At its size, the gap in r²SCAN is typically 20 to 40% too narrow, by our tests, and can be under half the real one."]}, "run_times": {"this_property": ["r²SCAN single point with electric field gradients (46 atoms, 3×3×3 k-mesh): 38 s on 16 vCPUs (Intel Xeon).", "r²SCAN single point (46 atoms, 3×3×3 k-mesh): 24 s on 16 vCPUs (AMD EPYC).", "Together these used 17 vCPU-minutes."]}}